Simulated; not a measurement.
{"molecule": "SiBr(NMe2)3", "what": "The cross section and rate for the ionisation of bromotris(dimethylamino)silane by electrons, with its polarisability, in the gas", "formula": "C6H18BrN3Si", "ligands": {"NMe2": "dimethylamido"}, "about": "Each species is calculated as one molecule in vacuum, in its lowest form found. Molecules are chosen to fill series, and some have never been made.", "series": ["The ions of Si(NMe2)3X, in the gas", "The ions of SiBrX3, in the gas", "The ions of SiBr₄₋ₙ(NMe2)ₙ, in the gas", "The ions of SiBr(NMe2)ₙ, in the gas"], "method": {"structure": "The lowest form found of the neutral, a singlet, from starts that the learned potential OrbMol-v2 proposed. It was relaxed in ωB97X-D3(BJ), in PySCF.", "cross_section": "The binary-encounter-Bethe (BEB) model of Kim and Rudd (Phys. Rev. A 50, 3954), a formula with no fitted constant, on the binding and kinetic energies of Hartree–Fock orbitals from PySCF 2.15.1. Those are in def2-TZVP. The level with the largest share (82%) of the orbital that ωB97X-D3(BJ)'s ion lacks is moved to ωB97M-V's vertical ionisation energy, as is any that lies above that, and the others keep Hartree–Fock's energies, which are often too deep. The rates depend strongly on those levels, so they're rougher than the peak. It's the total over all the ions that a collision gives, but leaves out excitation followed by autoionisation. Orbitals of like energies are listed together. Atoms beyond Ne have that basis uncontracted, and SBKJC core potentials, after Huo and Kim (Chem. Phys. Lett. 319, 576). Ionisation from those cores is left out.", "on_G₀W₀'s_levels": "The same sum, on ωB97X-D3(BJ)'s orbitals in that basis, with their binding energies from PySCF's G₀W₀ (density-fitted, by analytic continuation), and with no level moved. Each estimates a band of the photoelectron spectrum, without spin–orbit coupling, though beyond about 20 eV a real band often breaks up into satellites. Levels that DFT puts deeper than 40 eV only keep DFT's energies, and are marked so. A level's make-up is Löwdin's, in the free atoms' orbitals.", "dipole_and_polarisability": "ωB97M-V without its VV10 term, in PySCF, with all electrons in x2c-TZVPPall and diffuse functions. The polarisability is the electronic part alone, from the dipole in small static fields."}, "checks_against_measurements": ["On 13 measured peak cross sections of main-group molecules (etchants, CO2 and halides of Si, Ga, Ge and Sn), BEB on Hartree–Fock's levels is off by a mean of 1.54 Å² (20.6%), and it misses the limits that were set beforehand (20% in values, 50% in their differences, and 85% of those with the right sign). Its mean signed error is -9.8%, and its largest is 3.71 Å². Its differences between related molecules are 38% off, and 10 of the 11 that are clearly not zero have the right sign. On those 13, BEB on G₀W₀'s levels is off by 22.7%, and misses the limits too. On 7 more (alcohols, oxides of nitrogen and C2H2), which are too few to judge, the two are off by 12.5% and 20.6%, or 16.1% and 19.5% with a rough value for SiMe4.", "The rates, and the cross sections away from the peak, aren't checked.", "On 240 measured photoelectron bands up to 20 eV, of 50 small closed-shell molecules with no metal (matched in order), G₀W₀ is off by a mean of 0.24 eV (1.6%) and at most 1.0 eV, which passes the limit of 3% that was set beforehand. On 58 measured first bands of closed shells, many with heavy atoms, G₀W₀ is off by a mean of 0.15 eV (1.3%) and at most 0.5 eV, which passes the limit of 3% that was set beforehand. Radicals' aren't checked.", "On 16 measured polarisabilities (of hydrides, halides, three metallocenes and OsO4), ωB97M-V is off by a mean of 0.31 Å³ (3.6%), which passes the limit of 6% that was set beforehand, as do its trends. It had no case like this one, so this counts as unchecked."], "vertical_ionisation_energy_eV": {"ωB97M-V": 8.32, "PBE0-D3(BJ)": 7.91, "r²SCAN-D4": 7.56, "B2GP-PLYP-D3(BJ)": 8.3}, "Hartree–Fock_orbitals_[binding_eV,kinetic_eV,electrons]": [[9.6, 39.6, 4, "moved to the ionisation energy"], [9.8, 38.3, 2], [10.9, 21.6, 4], [12.9, 24.0, 2], [13.5, 36.5, 4], [14.0, 33.2, 6], [14.8, 27.4, 8], [16.4, 33.4, 6], [16.8, 28.9, 4], [17.2, 26.7, 2], [17.8, 28.5, 4], [19.1, 31.2, 2], [22.9, 38.9, 4], [24.0, 33.4, 2], [25.9, 36.8, 6], [27.4, 13.7, 2], [32.4, 47.5, 4], [33.2, 43.8, 2], [306.2, 436.0, 12], [422.8, 601.8, 6]], "BEB_cross_section_Å²": {"10 eV": 0.631, "12 eV": 1.87, "15 eV": 4.45, "20 eV": 10.7, "30 eV": 20.2, "50 eV": 28.1, "70 eV": 29.8, "100 eV": 28.9, "200 eV": 22.8, "500 eV": 13.3, "1000 eV": 8.03}, "its_peak": {"eV": 74, "Å²": 29.8}, "BEB_rate_coefficient_for_Maxwellian_electrons_m³_per_s": {"kT = 2 eV": {"value": 9.9e-16, "with_the_methods'_highest_and_lowest_ionisation_energies": [9.9e-16, 1.4e-15]}, "kT = 3 eV": {"value": 6.8e-15, "with_the_methods'_highest_and_lowest_ionisation_energies": [6.8e-15, 8.5e-15]}, "kT = 5 eV": {"value": 4.1e-14, "with_the_methods'_highest_and_lowest_ionisation_energies": [4.1e-14, 4.6e-14]}, "kT = 10 eV": {"value": 2.1e-13, "with_the_methods'_highest_and_lowest_ionisation_energies": [2.1e-13, 2.2e-13]}}, "on_G₀W₀'s_levels": {"G₀W₀_levels_[binding_eV,kinetic_eV,electrons,make-up]": [[8.7, 41.1, 6, "65% N 2p"], [10.3, 20.8, 4, "85% Br 4p"], [12.1, 25.1, 2, "51% Br 4p"], [12.5, 37.5, 2, "33% N 2p, 32% C 2p"], [12.6, 37.2, 2, "33% C 2p, 32% N 2p"], [13.2, 33.5, 6, "53% C 2p, 33% H 1s"], [13.9, 27.8, 8, "55% C 2p, 35% H 1s"], [15.2, 33.4, 6, "50% C 2p, 26% N 2p"], [15.5, 30.2, 4, "49% C 2p, 24% N 2p"], [15.7, 27.3, 2, "44% C 2p, 24% N 2p"], [16.4, 28.8, 4, "41% C 2p, 29% N 2p"], [17.4, 32.1, 2, "31% C 2p, 29% N 2p"], [20.4, 40.1, 4, "31% H 1s, 24% C 2s"], [21.2, 33.3, 2, "24% C 2s, 23% N 2p"], [23.0, 38.0, 6, "47% C 2s, 31% H 1s"], [23.2, 14.0, 2, "81% Br 4s"], [27.6, 48.2, 4, "45% N 2s, 24% C 2s"], [28.2, 44.0, 2, "46% N 2s, 21% C 2s"], [280.1, 435.5, 12, "99% C 1s", "DFT's"], [391.7, 601.3, 6, "100% N 1s", "DFT's"]], "BEB_cross_section_Å²": {"10 eV": 0.621, "12 eV": 2.13, "15 eV": 5.51, "20 eV": 12.9, "30 eV": 23.5, "50 eV": 31.8, "70 eV": 33.3, "100 eV": 32.1, "200 eV": 25.1, "500 eV": 14.5, "1000 eV": 8.74}, "its_peak": {"eV": 70, "Å²": 33.3}, "BEB_rate_coefficient_for_Maxwellian_electrons_m³_per_s": {"kT = 2 eV": 1.1e-15, "kT = 3 eV": 8.1e-15, "kT = 5 eV": 4.8e-14, "kT = 10 eV": 2.4e-13}, "agreement": "Its first level, at 8.63 eV, is 3% above ωB97M-V's vertical ionisation energy without its spin–orbit shift. Its peak is 12% above that on Hartree–Fock's levels, and its rate at kT = 3 eV is 18% above theirs."}, "in_ωB97M-V": {"dipole_moment_D": 2.56, "mean_polarisability_Å³": 21.7}, "atoms_in_ωB97X-D3(BJ)_Å": "Si 0.000 0.000 0.000; Br -1.843 1.178 -0.588; C -1.602 -2.265 -0.044; N -0.559 -1.490 0.599; C 0.040 -2.144 1.746; H -1.217 -3.236 -0.411; H -2.019 -1.716 -0.899; H -2.431 -2.474 0.657; H -0.721 -2.375 2.514; H 0.530 -3.095 1.463; H 0.799 -1.491 2.201; C 0.109 1.433 2.336; N 0.816 0.897 1.189; C 2.225 1.228 1.151; H 0.542 1.057 3.282; H 0.150 2.538 2.357; H -0.950 1.139 2.306; H 2.700 0.765 0.276; H 2.744 0.860 2.057; H 2.384 2.322 1.097; C 1.158 -1.407 -2.094; N 0.969 -0.154 -1.391; C 1.300 1.020 -2.177; H 0.529 -1.472 -3.003; H 2.212 -1.523 -2.407; H 0.905 -2.252 -1.438; H 2.361 1.002 -2.484; H 0.678 1.092 -3.089; H 1.132 1.935 -1.588", "run_times": ["ωB97X-D3(BJ) relaxations of a neutral species, with its vibrations, and its single points in four functionals and with spin–orbit coupling, and its ions at that structure, its Hartree–Fock orbitals and its dipole in small fields, in PySCF (29 atoms): 1,864 s on 16 vCPUs (AMD EPYC).", "ωB97X-D3(BJ) single points of a neutral and its cation, with the neutral's Hartree–Fock orbitals and G0W0 levels, in PySCF (29 atoms): 547 s on 16 vCPUs (AMD EPYC)."]}